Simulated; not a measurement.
{"formula": "Hf2RuPdBi2", "space_group": "I-42d", "property": "band gap under pressure", "method": {"name": "r²SCAN, from cells of slightly less and more volume with the shape and atoms relaxed, at 0 K", "program": "dft", "known_error": "In our tests of r²SCAN on nine mostly stiff crystals without moments, the gap's dE/d ln V was on average 1.0 eV from the measured one and its dE/dP 7 meV per GPa, though a soft crystal's error per GPa can be many times that."}, "notes": ["The slopes leave out spin–orbit coupling, which can change them.", "The remaining notes are on the crystal's structure and ground state.", "Without spin–orbit coupling, the gap in r²SCAN of a compound of Pb, Bi or Po can be far wider than the real one, as it is in PbTe and Bi₂Te₃."], "values": {"gap_slope_with_pressure_meV_per_GPa": 59.3, "gap_slope_with_log_volume_eV": -7.7, "least_direct_gap_slope_with_log_volume_eV": -7.7, "hydrostatic_bulk_modulus_GPa": 130}, "structure": {"cell": {"a": 6.424, "c": 12.797}, "sites": [["Hf", "8d", 0.2403, 0.25, 0.125], ["Ru", "4a", 0, 0, 0], ["Pd", "4b", 0, 0, 0.5], ["Bi", "8d", 0.7517, 0.25, 0.125]], "relaxed_in": "r²SCAN", "starting_structure": "a calculated one from the Open Quantum Materials Database"}, "ground_state": {"method": "r²SCAN", "program": "dft", "energy_above_hull_meV_per_atom": 31, "band_gap_eV": 0.34, "band_gap_with_spin_orbit_eV": 0.37, "magnetic_order": "none"}, "notes_on_the_results": {"notes": ["With 1% less and more volume (steps of 0.01 in ln V), and the shape and atoms relaxed, the pressure changes by +1.33 and −1.27 GPa, which is a bulk modulus of 130 GPa. Each 1% of volume changes a by 0.34% and c by 0.32%.", "The r²SCAN gap changes by +78 meV when squeezed and by −76 meV when stretched, so dE/d ln V is −7.70 eV and dE/dP is 59.3 meV per GPa.", "The gap stays direct, so the least direct gap has nearly the same slope."]}, "run_times": {"this_property": ["r²SCAN relaxation in a fixed cell, 5 runs (12 atoms, 147 k-points): from 11 s (2 steps) to 18 s (4 steps) on 16 vCPUs (AMD EPYC), summing to 71 s.", "r²SCAN single point with band energies, 3 runs (12 atoms, 5×5×5 k-mesh, bands at 31 k-points): 31 to 32 s each on 4 vCPUs (AMD EPYC), summing to 94 s.", "Together these used 25 vCPU-minutes."]}}